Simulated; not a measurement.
{"formula": "Rb2MoOF5", "space_group": "I4mm", "property": "refractive index and optical absorption", "method": {"name": "r²SCAN+U by independent particles, moved to HSE06's gap, without excitons, local fields, phonons or spin–orbit coupling", "program": "dft", "known_error": "We have no test on magnets, and in our tests on 54 other crystals with direct gaps over 1.2 eV, it missed the refractive index measured below the gap by 3% on average."}, "notes": ["In a magnet one shift for all transitions is crude, and those within an ion's own shell, which colour many such crystals, are missing.", "The onsets share the error of HSE06's gap. In our one test on a magnet of a 4d or 5d metal HSE06's gap was about 2 eV wider than the measured one, and in 44 magnetic insulators of 3d metals it missed by 0.7 eV on average.", "Coordinates of k are in the reciprocal axes of the conventional cell.", "The remaining notes are on the crystal's structure and ground state.", "The gap in r²SCAN+U may be too narrow, but a U on Mo or W can also open a gap in a crystal that is really a metal.", "r²SCAN+U can choose the wrong magnetic order, or give one to a crystal that really has none.", "A U can give moments to a compound with one d electron that really has none, as it does the metal SrVO₃, and VO₂, whose ions really pair."], "caution": "The crystal's structure or ground state is in some doubt; see the notes after the results.", "structure": {"cell": {"a": 6.184, "c": 8.603}, "sites": [["Rb", "4b", 0, 0.5, 0], ["Mo", "2a", 0, 0, 0.239], ["O", "2a", 0, 0, 0.0411], ["F", "2a", 0, 0, 0.4727], ["F", "8c", 0.2234, 0.2234, 0.2637]], "relaxed_in": "r²SCAN+U (U = 2.7 eV on Mo)", "starting_structure": "a calculated one from the Alexandria database"}, "values": {"refractive_index_at_long_wavelengths": 1.57, "electronic_permittivity": 2.47, "refractive_index_at_589_nm": 1.59, "refractive_index_at_589_nm_by_polarisation": {"across c": 1.53, "along c": 1.7}, "birefringence_at_long_wavelengths": 0.156, "birefringence_at_589_nm": 0.173, "abbe_number": 42, "onset_of_direct_absorption_at_1_per_μm_eV": 5.75, "onset_above_band_gap_eV": 2.44, "onset_of_direct_absorption_at_10_per_μm_eV": 5.86, "direct_absorption_at_589_nm_per_μm": 0, "efficiency_of_an_ideal_solar_cell_0.5_μm_thick_by_direct_absorption_percent": 0.1}, "ground_state": {"method": "r²SCAN+U", "program": "dft", "energy_above_hull_meV_per_atom": 4, "magnetic_order": "ferromagnetic", "kind_of_order_is_decided_in_this_method": false}, "notes_on_the_results": {"notes": ["Every transition is moved up by 0.55 eV, which makes the least direct gap 3.30 eV, as in HSE06. That is also its band gap.", "The transition across r²SCAN+U's least direct gap, at the zone-boundary point k = (0.5, 0.5, 0), is forbidden or nearly so: its Kane energy 2|p|²/m is under 0.01 eV. The first transition at that point whose mean Kane energy is 1 eV or more lies 2.98 eV higher.", "Direct absorption that is under 1 per μm, but can still matter in a thick piece, begins at the least direct gap of 3.30 eV.", "The polarisations' onsets lie close together: their spread, from where one reaches 1 per μm to where all do, is 0.01 eV.", "Up to 10 eV, the mean ε₂, smoothed by 0.1 eV, has peaks of 3.3 at 6.4 eV, 3.8 at 7.0 eV, 2.2 at 7.6 eV and 0.44 at 8.2 eV.", "The remaining notes are on the crystal's structure and ground state.", "The magnetic order is undecided, since the lowest states are too close to rank with confidence.", "The gap depends on the order: in r²SCAN+U and on the same k-points, another state, with opposed spins and no net moment, has a gap that is 0.09 eV wider."]}, "run_times": {"this_property": ["HSE06 single point with band energies (9 atoms, 75 k-points, bands at 4 k-points, spin-polarised): 30 s on 16 vCPUs (AMD EPYC).", "r²SCAN+U single point with independent-particle optics (9 atoms, 6×6×6 k-mesh, 75 bands, k·p interpolation between the k-points, spin-polarised): 38 s on 4 vCPUs (AMD EPYC).", "r²SCAN+U single point with independent-particle optics (9 atoms, 6×6×6 k-mesh, 1 k-point for the optics, 22 empty bands, spin-polarised): 24 s on 4 vCPUs (AMD EPYC).", "Together these used 12 vCPU-minutes."]}}